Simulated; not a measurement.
{"formula": "CsK2TlBr4", "space_group": "P2/m", "property": "relaxed structure and formation energy", "method": {"name": "r²SCAN+rVV10", "program": "our DFT code"}, "notes": ["A learned potential took the relaxation's first steps, and DFT finished it. No distortion of lower symmetry was looked for, except any that an order of spins or orbitals brings, so the crystal may be unstable against one.", "The values with spin–orbit coupling rest on a further run, with no atom moved. All the others leave it out. In our tests on six compounds, our DFT code and VASP differed by 0.01 eV per atom on average in the coupling's effect on the formation energy.", "The hull is built from a list of measured and predicted phases of these elements, in the same method. Most of those were relaxed by a learned potential and then loosely by DFT, which in a few left the potential's cell as it was.", "Without spin–orbit coupling, which lowers free atoms of Tl, Pb, Bi and Po, the cohesive energy is too high.", "A label such as K1 counts that element's sites, in the structure's order.", "The formation energy is relative to bcc Cs, bcc K, hcp Tl and solid Br₂.", "Our list of phases has no other structure of this formula, so none was compared.", "Without spin–orbit coupling, the gap in r²SCAN+rVV10 of a halide of Tl or Pb is typically about 10% too narrow.", "With spin–orbit coupling a gap in r²SCAN+rVV10 is usually too narrow, so it needn't be nearer the real one than the gap without."], "values": {"formation_energy_eV_per_atom": -1.711, "energy_above_hull_meV_per_atom": 32, "cohesive_energy_eV_per_atom": 3.07, "band_gap_eV": 4.06, "gap_is_direct": false, "least_direct_gap_eV": 4.16, "density_g_per_cm3": 4.01, "volume_Å3_per_atom": 38.06, "magnetic_order": "none", "formation_energy_with_spin_orbit_eV_per_atom": -1.688, "band_gap_with_spin_orbit_eV": 3.78, "least_direct_gap_with_spin_orbit_eV": 3.89, "dimensions_of_bonding": 3, "is_polar": false, "nearest_neighbours_Å": {"K–Br": 3.23, "Tl–Br": 3.39, "Cs–Br": 3.49}, "neighbours": {"Cs": "6 Br (2 at 3.49 and 4 at 3.51 Å) [CsBr₆ octahedron, angles 85 to 95°]", "K1": "6 Br (4 at 3.34 and 2 at 3.35 Å) [KBr₆ octahedron, angles 86 to 94°]", "K2": "6 Br at 3.23 Å [KBr₆ octahedron, angles 86 to 94°]", "Tl": "6 Br at 3.39 Å [TlBr₆ octahedron, angles 85 to 95°]", "Br1": "3 K (1 at 3.23 and 2 at 3.34 Å), 2 Tl at 3.39 Å and 1 Cs at 3.49 Å", "Br2": "3 K (2 at 3.23 and 1 at 3.35 Å), 1 Tl at 3.39 Å and 2 Cs at 3.51 Å"}, "lowest_mixture_of_other_formulas": [{"formula": "KBr", "space_group": "Fm-3m", "share_of_atoms": 0.5, "formation_energy_eV_per_atom": -1.979, "structure_is_from": "the Materials Project"}, {"formula": "CsBr", "space_group": "Pm-3m", "share_of_atoms": 0.25, "formation_energy_eV_per_atom": -2.06, "structure_is_from": "the Materials Project"}, {"formula": "TlBr", "space_group": "Pm-3m", "share_of_atoms": 0.25, "formation_energy_eV_per_atom": -0.954, "structure_is_from": "the Materials Project"}], "energy_above_that_mixture_meV_per_atom": 32}, "structure": {"cell": {"a": 8.189, "b": 4.722, "c": 8.329, "beta": 109.04}, "sites": [["Cs", "1a", 0, 0, 0], ["K", "1f", 0, 0.5, 0.5], ["K", "1g", 0.5, 0, 0.5], ["Tl", "1e", 0.5, 0.5, 0], ["Br", "2m", 0.2566, 0, 0.7372], ["Br", "2n", 0.2689, 0.5, 0.2714]], "relaxed_in": "r²SCAN+rVV10", "before_relaxation": {"source": "a calculated one from the Alexandria database", "space_group": "P2/m", "cell": {"a": 8.419, "b": 4.856, "c": 8.455, "beta": 109.3}, "sites": [["Cs", "1a", 0, 0, 0], ["K", "1f", 0, 0.5, 0.5], ["K", "1g", 0.5, 0, 0.5], ["Tl", "1e", 0.5, 0.5, 0], ["Br", "2m", 0.256, 0, 0.7388], ["Br", "2n", 0.2674, 0.5, 0.2683]]}}, "notes_on_the_results": {"notes": ["Through its 6 Br, Tl shares edges with 2 Tl. That count leaves out Cs and K.", "No moments survive from a start with parallel spins.", "The band gap is indirect, from the zone-boundary point k = (0, 0, 0.5) to the zone-boundary point k = (0.5, 0, 0). The least direct gap lies at the zone-boundary point k = (0.5, 0, 0). Here k is in the reciprocal axes of the conventional cell."], "on_the_method": {"known_error": "On compounds with a large volume per atom in our tests, it missed measured formation enthalpies by 0.06 eV per atom and volumes by 1.7% on average. Its competing phases and elements may have used any of our builds. Put on one zero, their energies agreed within 0.13 meV per atom in nine of ten, but about one magnetic run in fifty ended in another state."}}, "run_times": {"relaxation_and_ground_state": ["The learned potential PET-MAD, first guess at the structure, which DFT may not use (8 atoms): 11 s on 4 vCPUs (AMD EPYC).", "Our DFT code, r²SCAN+rVV10 single point, 2 runs (8 atoms): 5 s (24 k-points) and 8 s (32 k-points, spin-polarised) on 4 vCPUs (AMD EPYC).", "Our DFT code, r²SCAN+rVV10 relaxation (8 atoms, 32 k-points, 5 steps): 8 s on 4 vCPUs (AMD EPYC).", "Our DFT code, r²SCAN+rVV10 relaxation (8 atoms, 120 k-points, 2 steps): 6 s on 16 vCPUs (Intel Xeon).", "Our DFT code, r²SCAN+rVV10 single point with band energies (8 atoms, 32 k-points, bands at 90 k-points): 3 s on 16 vCPUs (AMD EPYC).", "Our DFT code, r²SCAN+rVV10 single point with band energies (8 atoms, 32 k-points, bands at 36 k-points): 11 s on 4 vCPUs (AMD EPYC).", "Our DFT code, r²SCAN+rVV10+SOC single point with band energies, 2 runs (8 atoms, 24 k-points): 6 s (with a search for the band edges over many further k-points) and 9 s (bands at 12 k-points) on 16 vCPUs (Intel Xeon).", "Together these used 9.3 vCPU-minutes."]}}